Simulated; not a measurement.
{"material": "amorphous Al₆₇Y₃₃ oxynitride with 28% N", "family": "silicate glasses and oxynitrides", "design": {"base": "Al", "second": "Y", "second_percent": 33, "third": null, "third_percent": 0, "fourth": null, "fourth_percent": 0, "nitrogen": 28}, "nominal_atomic_percent": {"Al": 28.93, "N": 15.91, "O": 40.91, "Y": 14.25}, "method": "One cell of this glass, which learned potentials quenched from the melt and DFT then relaxed. One cell's values scatter about the glass's. Springs kept the hot anions from pairing. So fast a quench leaves more disorder than a real glass has, and the composition may really crystallise or unmix. VASP then calculated the cells in r²SCAN+rVV10 at one k-point, without spin. A cell counts as relaxed if no force is over 0.15 eV/Å. A learned potential proposes how the ions follow a strain or a field, and directions in which it slides are pinned. That can leave one cell's modulus a fifth too high. The moduli are Voigt's averages, an upper bound. Neighbours are counted within 1.32 times the cation's usual distance to its three nearest anions, and their means are over the cations. The mean bond length averages each kind of bond's median. The formation energy is from the elements' crystals and molecules, whose runs had their own cutoff and k-meshes, with no correction. The electrons' responses are plain r²SCAN's. The spectrum is of independent electrons on a finer mesh, with the empty bands raised by HSE06's shift. Tauc's line is fitted where α is 30,000 to 200,000 per cm, and no gap is given where it ends well below the cells' lowest transitions. The index is at 633 nm, from ε∞ in a finite field, with that spectrum's dispersion.", "check_against_measurements": {"summary": "Against measurements on dense films and bulk glasses of oxides and oxynitrides, this method's mean error, and its root-mean-square error in a change, were: density 1% low and 5% (45 cases); Young's modulus 18% low and 21% (29 cases); index 1% high and 3% (34 cases); dielectric constant κ 3% low and 37% (76 cases); Tauc gap 13% low and 23% (31 cases, and 1 with no value). Over amorphous materials of all sorts, they were 1% high and 2% for 50 bond lengths, and 1% high and 13% for 53 coordination numbers. No formation energy or thermal conductivity was compared.", "properties": {"density": {"bar": "met", "least_change_taken_as_resolved": "12%"}, "Young's modulus": {"bar": "missed, with an error in a change of 21% (23% among films), against a bar of 11% and 64% for predicting no change", "least_change_taken_as_resolved": "26%"}, "refractive index": {"bar": "missed, with an error in a change of 4.1% among films, against a bar of 3.5% and 19% for predicting no change", "least_change_taken_as_resolved": "7%"}, "dielectric constant κ": {"bar": "missed, with an error in a change of 37% (45% among films), against a bar of 15% and 90% for predicting no change", "least_change_taken_as_resolved": "45%"}, "Tauc gap": {"bar": "missed, with an error in a change of 23%, against a bar of 9% and 39% for predicting no change", "least_change_taken_as_resolved": "26%"}, "mean bond length": {"bar": "missed, with an error in a change of 2.7% among films, against a bar of 2% and 22% for predicting no change", "least_change_taken_as_resolved": "4%"}, "mean coordination number": {"bar": "missed, with an error in a change of 13% (15% among films), against a bar of 10% and 69% for predicting no change", "least_change_taken_as_resolved": "17%"}}}, "atoms_in_the_cell": {"Al": 30, "N": 16, "O": 42, "Y": 14}, "density_g_per_cm3": 3.815, "youngs_modulus_gpa": 132.448, "mean_coordination": 4.773, "mean_bond_length_angstrom": 2.037, "formation_energy_ev_per_atom": -2.836, "static_dielectric_constant": 12.956, "refractive_index": 1.908, "tauc_gap_ev": 4.429, "bulk_modulus_gpa": 119.788, "shear_modulus_gpa": 50.333, "electronic_dielectric_constant": 3.535, "hse06_gap_between_levels_at_gamma_ev": 4.141, "failures": [], "structure_from_the_learned_potential": {"cubic_cell_side_angstrom": 10.87, "positions_angstrom": {"Al": [[2.259, 0.39, 9.963], [3.851, 4.268, 3.178], [8.942, 8.713, 10.769], [3.236, 4.016, 6.053], [4.345, 7.03, 4.719], [2.211, 10.545, 7.073], [2.191, 2.73, 7.99], [9.846, 6.783, 5.087], [6.592, 10.353, 1.117], [8.471, 4.065, 9.276], [9.402, 6.782, 8.395], [0.527, 9.144, 8.9], [4.179, 9.854, 2.497], [7.346, 1.212, 5.299], [5.48, 7.779, 2.112], [5.246, 2.019, 10.428], [4.982, 0.041, 8.752], [4.647, 8.946, 6.994], [5.878, 2.917, 7.767], [2.624, 6.58, 2.261], [0.07, 3.881, 5.463], [5.66, 1.767, 2.482], [7.31, 7.1, 5.774], [8.52, 7.489, 2.717], [6.676, 9.415, 4.102], [7.897, 4.033, 6.575], [9.823, 4.531, 2.628], [6.634, 8.346, 9.681], [7.837, 2.715, 1.222], [3.408, 4.347, 9.46]], "N": [[6.118, 1.482, 8.873], [4.004, 3.511, 7.795], [8.047, 8.171, 4.407], [1.663, 1.044, 8.353], [6.424, 1.429, 0.876], [7.042, 4.418, 8.151], [5.228, 9.079, 8.737], [5.552, 7.494, 6.235], [5.019, 8.624, 3.701], [6.67, 2.67, 6.106], [8.87, 7.251, 6.759], [1.522, 3.33, 6.427], [3.028, 6.107, 9.155], [5.102, 9.276, 1.034], [7.495, 9.723, 10.579], [4.06, 3.231, 4.647]], "O": [[1.261, 0.765, 0.469], [4.246, 6.699, 1.39], [9.522, 3.396, 6.454], [2.658, 7.241, 3.938], [7.381, 10.237, 2.687], [1.642, 7.299, 0.916], [2.478, 4.849, 2.334], [3.496, 5.801, 6.107], [4.093, 10.817, 7.196], [4.469, 0.643, 3.051], [2.221, 0.253, 5.394], [4.661, 3.702, 10.506], [2.082, 9.469, 9.738], [7.064, 1.854, 3.602], [0.273, 7.391, 8.661], [9.589, 6.162, 3.365], [1.778, 3.62, 9.622], [6.337, 10.639, 5.382], [4.965, 5.671, 3.717], [8.093, 3.992, 2.445], [9.505, 2.512, 9.183], [10.458, 3.316, 3.804], [10.311, 9.624, 10.163], [2.859, 8.725, 6.625], [7.564, 5.349, 5.417], [9.25, 1.677, 1.087], [9.536, 8.202, 1.444], [9.769, 5.252, 9.185], [10.662, 4.44, 1.049], [0.003, 10.307, 3.166], [3.972, 0.756, 10.116], [5.79, 6.77, 9.963], [2.5, 9.562, 2.339], [7.609, 3.848, 10.779], [8.335, 7.575, 9.545], [9.065, 0.73, 5.308], [0.157, 5.607, 5.633], [7.024, 6.938, 1.878], [0.492, 9.859, 7.29], [0.111, 8.144, 5.261], [8.897, 10.864, 7.837], [5.234, 3.504, 2.241]], "Y": [[9.592, 1.08, 3.229], [8.106, 0.744, 9.629], [10.356, 1.488, 7.297], [0.671, 9.519, 1.231], [6.033, 5.231, 0.705], [0.864, 5.789, 10.354], [5.138, 5.957, 7.903], [9.354, 9.429, 6.165], [6.438, 4.024, 4.153], [1.656, 6.804, 6.751], [1.67, 9.302, 4.331], [0.148, 2.545, 0.001], [4.228, 1.119, 5.205], [3.711, 7.96, 10.416]]}}, "structure_relaxed_by_dft": {"cubic_cell_side_angstrom": 10.869, "positions_angstrom": {"Al": [[2.264, 0.395, 9.951], [3.848, 4.269, 3.176], [8.946, 8.72, 10.77], [3.232, 4.015, 6.048], [4.34, 7.027, 4.726], [2.224, 10.536, 7.069], [2.193, 2.736, 7.99], [9.829, 6.787, 5.09], [6.599, 10.36, 1.131], [8.485, 4.056, 9.276], [9.395, 6.786, 8.401], [0.526, 9.151, 8.895], [4.178, 9.854, 2.495], [7.341, 1.219, 5.3], [5.475, 7.771, 2.119], [5.252, 2.016, 10.429], [4.996, 0.035, 8.756], [4.656, 8.943, 7.0], [5.882, 2.92, 7.774], [2.62, 6.582, 2.254], [0.064, 3.882, 5.457], [5.636, 1.777, 2.485], [7.303, 7.099, 5.779], [8.52, 7.49, 2.714], [6.682, 9.417, 4.097], [7.894, 4.033, 6.572], [9.81, 4.536, 2.632], [6.634, 8.344, 9.701], [7.829, 2.709, 1.228], [3.41, 4.346, 9.457]], "N": [[6.13, 1.479, 8.876], [4.004, 3.519, 7.788], [8.046, 8.163, 4.409], [1.685, 1.043, 8.333], [6.419, 1.425, 0.885], [7.048, 4.419, 8.154], [5.24, 9.072, 8.743], [5.547, 7.487, 6.241], [5.017, 8.627, 3.708], [6.662, 2.677, 6.108], [8.859, 7.258, 6.765], [1.517, 3.34, 6.429], [3.019, 6.111, 9.155], [5.114, 9.27, 1.039], [7.494, 9.733, 10.585], [4.068, 3.231, 4.646]], "O": [[1.258, 0.764, 0.454], [4.242, 6.699, 1.393], [9.517, 3.391, 6.451], [2.655, 7.239, 3.933], [7.413, 10.248, 2.694], [1.637, 7.306, 0.914], [2.475, 4.851, 2.328], [3.487, 5.799, 6.09], [4.108, 10.805, 7.197], [4.466, 0.637, 3.055], [2.235, 0.246, 5.391], [4.678, 3.705, 10.483], [2.085, 9.476, 9.72], [7.038, 1.857, 3.606], [0.264, 7.401, 8.661], [9.584, 6.166, 3.367], [1.784, 3.609, 9.624], [6.352, 10.631, 5.382], [4.962, 5.673, 3.715], [8.083, 3.998, 2.434], [9.531, 2.513, 9.182], [10.435, 3.32, 3.804], [10.309, 9.635, 10.157], [2.868, 8.714, 6.628], [7.562, 5.352, 5.417], [9.243, 1.67, 1.079], [9.541, 8.212, 1.449], [9.774, 5.253, 9.183], [10.642, 4.457, 1.049], [10.863, 10.289, 3.17], [3.976, 0.753, 10.116], [5.791, 6.766, 9.973], [2.501, 9.551, 2.338], [7.609, 3.817, 10.769], [8.333, 7.574, 9.559], [9.06, 0.732, 5.303], [0.137, 5.607, 5.644], [7.024, 6.938, 1.883], [0.497, 9.868, 7.284], [0.112, 8.136, 5.265], [8.91, 10.864, 7.836], [5.22, 3.508, 2.225]], "Y": [[9.558, 1.038, 3.214], [8.132, 0.748, 9.642], [10.372, 1.491, 7.286], [0.676, 9.52, 1.231], [6.04, 5.224, 0.703], [0.861, 5.796, 10.351], [5.144, 5.955, 7.916], [9.351, 9.435, 6.163], [6.442, 4.033, 4.141], [1.644, 6.792, 6.75], [1.669, 9.294, 4.335], [0.155, 2.557, 0.024], [4.233, 1.122, 5.208], [3.712, 7.97, 10.418]]}}, "run_times": ["melt and quench on the learned potential PET-MAD-S 1.6 (with VASP's single points, to correct its pressure), 6 runs (97 to 102 atoms): 3,048 to 6,512 s each on 4 vCPUs (AMD EPYC, Intel Xeon).", "r²SCAN+rVV10 relaxation in VASP, 6 runs (97 to 102 atoms): 295 to 757 s each on 16 vCPUs (AMD EPYC, Intel Xeon).", "r²SCAN response to a field in VASP, 4 runs (97 to 102 atoms): 744 to 1,885 s each on 16 vCPUs (AMD EPYC, Intel Xeon).", "r²SCAN+rVV10 force constants in VASP, 4 runs (97 to 102 atoms): 462 to 822 s each on 16 vCPUs (AMD EPYC).", "r²SCAN+rVV10 elastic constants in VASP, 6 runs (97 to 102 atoms): 652 to 1,223 s each on 16 vCPUs (AMD EPYC, Intel Xeon).", "HSE06 levels in VASP, 4 runs (97 to 102 atoms): 163 to 213 s each on 16 vCPUs (AMD EPYC).", "r²SCAN optical spectrum in VASP, 4 runs (97 to 102 atoms): 472 to 924 s each on 16 vCPUs (AMD EPYC, Intel Xeon)."]}